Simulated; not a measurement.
{"series": "Scattering at NiSi(010), with about 8 annealed adsorbed atoms on each nm²", "what_changes": "the element", "about": "These values are gathered from the members' own records, and the series may have further members that aren't given here. A pair of members is compared in the methods that have both. The methods disagree on it if two put it in opposite orders, each by more than any stated margin, and it's otherwise too close to tell if one is within that margin. Signs are counted likewise. A percentage is null where the mean size is within the margin. Agreement between methods doesn't show that they're right.", "quantities": [{"quantity": "drift_lost", "methods_and_checks": ["Plane-wave PAW DFT in the DFT code gave the probabilities with which the face reflects each Bloch state at the Fermi level of a half-infinite crystal into each other one. Boltzmann's equation then gave what that costs a current along the face, with the crystal's own band velocities and one mean free path for all states. Nothing is fitted. Structures were relaxed in r²SCAN (with rVV10 under a sheet), in cells about 1 nm wide, but for steps and ordered layers. A learned potential first relaxed any defects and roughness, and annealed or melted any cover that was laid at random, which may have ordered. All methods share those structures. Faces and their endings were chosen by their geometry, and not by their energies. drift_lost is 0 for a face that keeps every electron's velocity along it, and 1 for a diffuse one, and it passes 1 where electrons are turned back. One minus it is the specularity that gives a thick film the same resistivity under Fuchs' boundary condition on this crystal's own Fermi surface. That isn't the one that the free-electron formula would fit, nor the share that keeps its wavevector. The added resistivity times the thickness is for one such face on a film that is much thicker than the mean free path, and doesn't depend on that path. Both are means over the current's directions in the face, unless one is named. A point defect's cross-section is the rise in drift_lost over the flat bare face's, times the area for each defect. The atoms are frozen. Left out are roughness on scales beyond the cell, any conduction by surface states or by a covering layer itself, collisions while an electron lingers at the face, and a thin film's own quantised bands. This method missed its lab check. The main method differed from 14 measured rises in resistivity of thin single-crystal films, of 6 elemental metals, by a factor of 1.8 on average (all too low), with a guessed roughness or cover and the other face diffuse. In the one magnet it was over fourfold too low. It differed from 12 measured effects of covering or roughening a face by a factor of 2.0 on average, and on differences between one metal's covers did hardly better than predicting none. Nearly all of those measurements are from one laboratory. No compound has a firm check. Earlier calculations of scattering at faces missed too. For adsorbates in eight small cells, a cutoff of 570 eV, a thicker slab and a denser self-consistent mesh each moved drift_lost by at most 1.5%, four times the summed k-points by at most 3% (but one bare face's by 7%), and a deeper and finer relaxation by at most 6%. Cells 1.5 times as wide moved it by at most 3% for four rough faces and by +13% for an oxidised one, and raised four lone adsorbates' cross-sections by 0 to 23%. A smearing of 0.2 eV can itself change a face's reflections. Quantum wave packets, in tight-binding models fitted to DFT, were run on wide unrelaxed films 4 to 10 nm thick, with a lifetime of 15 fs. Their rise over the bulk's resistivity was the following multiple of this model's for the same finite film: 1.07 to 1.4 for rough Cu(111) and Cu(100), 1.4 to 1.6 for rough Rh(111), 1.6 to 2.4 for rough Mo(100), 0.8 to 0.9 for flat Cu(111), 1.2 to 1.3 for flat Rh(111), and 1.6 to 1.9 for flat Mo(100). On flat Cu(100) they gave a rise of 2 to 4%, where this model gives under 0.5%."], "members": [{"member": "flat and bare", "note": "Its own record has a doubt.", "r²SCAN": 0.393, "PBEsol": 0.394, "LAK": 0.4}, {"member": "about 8 C atoms on each nm², laid at random and annealed", "note": "Its two samples' drift_lost differs by 0.10.", "r²SCAN": 0.728, "PBEsol": 0.738, "LAK": 0.715}, {"member": "about 8 F atoms on each nm², laid at random and annealed", "r²SCAN": 0.783, "PBEsol": 0.778, "LAK": 0.78}, {"member": "about 8 H atoms on each nm², laid at random and annealed", "r²SCAN": 0.88, "PBEsol": 0.882, "LAK": 0.866}, {"member": "about 8 N atoms on each nm², laid at random and annealed"}, {"member": "about 8 O atoms on each nm², laid at random and annealed", "r²SCAN": 0.803, "PBEsol": 0.803, "LAK": 0.801}]}]}